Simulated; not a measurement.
{"formula": "Po", "space_group": "Pm-3m", "property": "orbital make-up of the electronic states", "method": {"name": "r²SCAN+rVV10, with Löwdin's projections of the states", "program": "our DFT code", "known_error": "In our tests on 61 crystals, our DFT code and VASP agreed within 0.05 eV on a centre and 1 point on a share nine times in ten, but another choice of orbitals often changes a share by 10 to 60% of itself, and typically moves a centre by 0.1 eV, or by 0.3 for an early metal's d and 0.7 for a metal's p."}, "notes": ["Our DFT code projects the states on free atoms' orbitals, made orthogonal by Löwdin's method, and our own script averages over energy, so counts and shares are approximate.", "A shell's centre is the mean energy of the middle 80% of its filled states, over all its element's atoms, and its marks are the means around their 10% and 90% points. Its count includes its share of the bonds, so a formally empty shell has one too.", "Energies are from the Fermi level, and states are counted down to −17 eV. A shell may have gaps between its marks, so its centre is a mean and needn't be a level. Weight in a distant band can pull a mark far out, and the centre too.", "Densities of states are of both spins, and are converged to about 5%, except beside narrow peaks and in dips. Those at the Fermi level are averaged over about 0.1 eV, so beside a steep edge they take in its tail.", "The rest of the states lies in shells that aren't named, such as most elements' outer s, or in no orbital, as between the atoms.", "These states are calculated without spin–orbit coupling, which would split Po 6p.", "The remaining notes are on the crystal's structure and ground state.", "A real form can lie above another if it is made at high pressure or temperature. DFT can also misrank two forms, as r²SCAN puts rutile above anatase, and hcp Co above bcc."], "values": {"filled_shells": {"Po 6p": {"electrons_per_atom": 4.0, "centre_eV": -3.1, "lower_mark_eV": -5.7, "upper_mark_eV": -0.7}}, "states_at_the_fermi_level_per_eV_per_atom": 0.56, "mean_states_per_eV_per_atom_in_ranges_from_the_fermi_level": {"−1.5 to 0 eV": 0.57, "−0.3 to 0 eV": 0.56, "0 to 0.3 eV": 0.57, "0 to 1.5 eV": 0.61}, "shares_at_the_fermi_level_percent": {"Po 6p": 95, "the rest": 5}, "states_at_the_fermi_level_per_eV_per_atom_of_its_element": {"Po 6p": 0.53}}, "structure": {"cell": {"a": 3.316}, "sites": [["Po", "1a", 0, 0, 0]], "relaxed_in": "r²SCAN+rVV10", "starting_structure": "a measured one from the Crystallography Open Database"}, "ground_state": {"method": "r²SCAN+rVV10", "program": "our DFT code", "energy_above_hull_meV_per_atom": 24, "magnetic_order": "none"}, "notes_on_the_results": {"notes": ["Within 1.5 eV of the Fermi level the density of states, per eV and atom and averaged over about 0.1 eV, is highest (0.70) at +1.40 eV. Within 1.5 eV of the Fermi level it is lowest (0.55) at +0.10 eV.", "The remaining notes are on the crystal's structure and ground state.", "The crystal lies 24 meV per atom above another structure of this formula, one built by analogy with a form of Te, in space group P3_221."]}, "run_times": {"this_property": ["Our DFT code, r²SCAN+rVV10 single point with density of states (1 atom, 11×11×11 k-mesh, 20×20×20 k-mesh for the density of states): 10 s on 4 vCPUs (Intel Xeon)."]}}